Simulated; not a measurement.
{"formula": "C15H11NO", "space_group": "P-1", "property": "refractive index and optical absorption", "method": {"name": "r²SCAN+rVV10 by independent particles, moved to HSE06's gap, without excitons, local fields, phonons or spin–orbit coupling", "program": "dft", "known_error": "In our tests on three crystals of molecules or rare-gas atoms the refractive index was 6 to 9% too high, partly because their relaxed cells are denser than the measured ones."}, "notes": ["Local fields, which are strong in a molecule or a molecular ion, would lower the index most along its bonds, and can halve the birefringence, though they hardly changed a carbonate's.", "The onsets rest on HSE06's gap, which is too narrow in such crystals, and leave out excitons, which lower a real edge and so take back much of that error, or reverse it. In our two tests, that gap lay 0.3 and 0.4 eV above the measured edge of absorption.", "Coordinates of k are in the reciprocal axes of the conventional cell.", "The remaining notes are on the crystal's structure and ground state.", "In a crystal of molecules, the gap in r²SCAN+rVV10 was typically 35 to 45% narrower than by G₀W₀ in our tests."], "structure": {"cell": {"a": 3.728, "b": 11.786, "c": 12.173, "alpha": 106.4, "beta": 94.36, "gamma": 92.33}, "sites": [["C", "2i", 0.0279, 0.175, 0.2979], ["C", "2i", 0.029, 0.7063, 0.6883], ["C", "2i", 0.0524, 0.9079, 0.8089], ["C", "2i", 0.17, 0.6691, 0.7811], ["C", "2i", 0.1935, 0.8714, 0.9014], ["C", "2i", 0.2323, 0.3912, 0.8668], ["C", "2i", 0.2324, 0.5439, 0.7676], ["C", "2i", 0.2539, 0.7531, 0.888], ["C", "2i", 0.3529, 0.4694, 0.672], ["C", "2i", 0.3684, 0.3116, 0.7667], ["C", "2i", 0.3804, 0.8431, 0.4251], ["C", "2i", 0.4242, 0.351, 0.6693], ["C", "2i", 0.4379, 0.1959, 0.7668], ["C", "2i", 0.4463, 0.7292, 0.4264], ["C", "2i", 0.4391, 0.8813, 0.3284], ["H", "2i", 0.0444, 0.3586, 0.3943], ["H", "2i", 0.0028, 1.0003, 0.82], ["H", "2i", 0.0605, 0.5571, 0.9298], ["H", "2i", 0.1414, 0.1483, 0.3707], ["H", "2i", 0.258, 0.9355, 0.9849], ["H", "2i", 0.2784, 0.9036, 0.4993], ["H", "2i", 0.3735, 0.7258, 0.9596], ["H", "2i", 0.3916, 0.1695, 0.8432], ["H", "2i", 0.4101, 0.5025, 0.6003], ["H", "2i", 0.3978, 0.7003, 0.5013], ["H", "2i", 0.387, 0.971, 0.3283], ["O", "2i", 0.1675, 0.3622, 0.9542], ["N", "2i", 0.1727, 0.503, 0.86]], "relaxed_in": "r²SCAN+rVV10", "starting_structure": "a measured one from the Crystallography Open Database"}, "values": {"refractive_index_at_long_wavelengths": 1.93, "electronic_permittivity": 3.72, "refractive_index_at_589_nm": 2.04, "refractive_index_at_589_nm_by_polarisation": {"at 20° from a": 1.61, "at 7° from c": 2.06, "at 26° from b": 2.37}, "birefringence_at_long_wavelengths": 0.61, "birefringence_at_589_nm": 0.759, "abbe_number": 10, "onset_of_direct_absorption_at_1_per_μm_eV": 3.53, "onset_above_band_gap_eV": 0.2, "onset_of_direct_absorption_at_10_per_μm_eV": 3.55, "direct_absorption_at_589_nm_per_μm": 0, "efficiency_of_an_ideal_solar_cell_0.5_μm_thick_by_direct_absorption_percent": 1.1}, "ground_state": {"method": "r²SCAN+rVV10", "program": "dft", "energy_above_hull_meV_per_atom": 154, "magnetic_order": "none"}, "notes_on_the_results": {"notes": ["Every transition is moved up by 0.65 eV, which makes the least direct gap 3.53 eV, as in HSE06. The band gap in HSE06 is 3.33 eV, and without phonons nothing is absorbed between the two.", "The transition across r²SCAN+rVV10's least direct gap, at a point near k = (0, 0.19, 0.37), is weak: its Kane energy 2|p|²/m is 0.60 eV, as a mean over polarisations. The first transition at that point whose mean Kane energy is 1 eV or more lies 0.11 eV higher. But absorption is strong just above that gap, so the transition across the least direct gap doesn't describe the edge.", "Some polarisation reaches 1 per μm at 3.53 eV, and at 3.68 eV all of them do, a spread of 0.15 eV. The first polarisation lies at 49° from c and the last at 37° from a, 89° apart.", "Up to 11 eV, the mean ε₂, smoothed by 0.1 eV, has 5 peaks, of which the lowest in energy and the most prominent are 6.9 at 3.9 eV, 4.7 at 5.2 eV, 5.6 at 6.1 eV and 1.5 at 7.4 eV.", "The remaining notes are on the crystal's structure and ground state.", "Its volume ends 7% smaller than in the measured structure from which it began. The calculation leaves out thermal and zero-point expansion."]}, "run_times": {"this_property": ["HSE06 single point with band energies (56 atoms, 20 k-points, bands at 6 k-points): 49 s on 32 vCPUs (Intel Xeon).", "r²SCAN+rVV10 single point with independent-particle optics (56 atoms, 32 k-points, 211 bands, k·p interpolation between the k-points): 54 s on 16 vCPUs (Intel Xeon).", "r²SCAN+rVV10 single point with independent-particle optics (56 atoms, 32 k-points, 1 k-point for the optics, 77 empty bands): 39 s on 16 vCPUs (Intel Xeon).", "Together these used 51 vCPU-minutes."]}}